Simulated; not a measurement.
{"formula": "CaCuSi", "space_group": "P6_3/mmc", "property": "Bader charges", "method": {"name": "r²SCAN, with Bader's analysis of the density", "program": "our DFT code", "known_error": "In our tests on over 100 crystals, our DFT code's and VASP's mean charges of an element differed by 0.01 e in the median, and by about 0.3 e at most, in perchlorates, where our DFT code's match a calculation with all the electrons."}, "notes": ["A Bader charge is not an oxidation state: in a salt it's usually smaller, and in an alloy it also counts how the atoms share the space.", "Our own script averages the atoms' charges, and gives any maximum of the density on a bond between two like atoms of a non-metal or metalloid to those atoms.", "Electrons between the atoms, as in an electride, count as an atom's unless the density has a maximum there."], "caution": "The crystal's structure or ground state is in some doubt; see the notes after the results.", "structure": {"cell": {"a": 4.018, "c": 8.618}, "sites": [["Ca", "2a", 0, 0, 0], ["Cu", "2c", "1/3", "2/3", 0.25], ["Si", "2d", "1/3", "2/3", 0.75]], "relaxed_in": "r²SCAN", "starting_structure": "a calculated one from the Alexandria database"}, "values": {"mean_charges_e": {"Ca": 1.42, "Cu": -0.66, "Si": -0.77}, "mean_basin_volumes_Å3": {"Ca": 14.1, "Cu": 20.2, "Si": 26.0}}, "ground_state": {"method": "r²SCAN", "program": "our DFT code", "energy_above_hull_meV_per_atom": 12, "magnetic_order": "ferromagnetic", "kind_of_order_is_decided_in_this_method": false}, "notes_on_the_results": {"notes": ["The remaining notes are on the crystal's structure and ground state.", "Another structure of this formula, one built by analogy with a form of CaCuSn, in space group Imm2, lies 10 meV per atom below the crystal.", "DFT often gives a metal weak moments that the real one lacks, so this one's may not be real."]}, "run_times": {"this_property": ["Our DFT code, r²SCAN single point with Bader charges (6 atoms, 864 k-points, spin-polarised): 54 s on 4 vCPUs (Intel Xeon)."]}}